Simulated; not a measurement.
{"formula": "C13H5Cl4N2S", "space_group": "P-1", "property": "electric field gradients and quadrupole couplings", "method": {"name": "r²SCAN+rVV10", "program": "dft", "known_error": "In our tests on 74 crystals, none a known magnet or with a U, 83 quadrupole couplings lay typically 10% from the measured ones, but small ones can be far off, and in four salts with nearly degenerate d orbitals Fe's Mössbauer splittings were mostly 1.6 to 3 times too large."}, "notes": ["The gradients are for atoms at rest. Vzz is the tensor's principal value of largest size. A coupling is the size of eQVzz/h, for the isotope's tabulated quadrupole moment Q (Stone, IAEA, INDC(NDS)-0833, 2021). A site's number counts its element's sites in the structure's order.", "The gradients are those of the magnetic state, whose order, uneven filling of the orbitals or slight distortion can give a site a gradient or an asymmetry that the structure's symmetry forbids. Where it makes a site's atoms differ, the largest is given. An NQR line leaves out the hyperfine field of that order, which would split it.", "Our tests had no ²H, and no ¹⁴N in a molecule. Where water or a CH₃, NH₃ or NH₄ group turns, a measured coupling is an average, and can be far smaller.", "The remaining notes are on the crystal's structure and ground state.", "r²SCAN+rVV10 can choose the wrong magnetic order, or give one to a crystal that really has none."], "caution": "Some of these results are doubtful; see the notes after them.", "values": {"sites": {"C1": {"Vzz_1e21_V_per_m2": 2.88, "asymmetry": 0.12}, "C2": {"Vzz_1e21_V_per_m2": 2.59, "asymmetry": 0.82}, "C3": {"Vzz_1e21_V_per_m2": 3.28, "asymmetry": 0.11}, "C4": {"Vzz_1e21_V_per_m2": 2.52, "asymmetry": 0.86}, "C5": {"Vzz_1e21_V_per_m2": 3.24, "asymmetry": 0.13}, "C6": {"Vzz_1e21_V_per_m2": 1.85, "asymmetry": 0.46}, "C7": {"Vzz_1e21_V_per_m2": 2.3, "asymmetry": 0.67}, "C8": {"Vzz_1e21_V_per_m2": 2.48, "asymmetry": 0.78}, "C9": {"Vzz_1e21_V_per_m2": 2.69, "asymmetry": 0.76}, "C10": {"Vzz_1e21_V_per_m2": 2.9, "asymmetry": 0.11}, "C11": {"Vzz_1e21_V_per_m2": -1.48, "asymmetry": 0.6}, "C12": {"Vzz_1e21_V_per_m2": 3.25, "asymmetry": 0.13}, "C13": {"Vzz_1e21_V_per_m2": 2.82, "asymmetry": 0.66}, "H1": {"Vzz_1e21_V_per_m2": 2.93, "asymmetry": 0.06, "isotope": "2H", "quadrupole_coupling_size_MHz": 0.203, "highest_NQR_line_MHz": 0.155}, "H2": {"Vzz_1e21_V_per_m2": 2.86, "asymmetry": 0.03, "isotope": "2H", "quadrupole_coupling_size_MHz": 0.198, "highest_NQR_line_MHz": 0.15}, "H3": {"Vzz_1e21_V_per_m2": 2.86, "asymmetry": 0.05, "isotope": "2H", "quadrupole_coupling_size_MHz": 0.198, "highest_NQR_line_MHz": 0.151}, "H4": {"Vzz_1e21_V_per_m2": 2.87, "asymmetry": 0.07, "isotope": "2H", "quadrupole_coupling_size_MHz": 0.198, "highest_NQR_line_MHz": 0.152}, "H5": {"Vzz_1e21_V_per_m2": 2.86, "asymmetry": 0.05, "isotope": "2H", "quadrupole_coupling_size_MHz": 0.198, "highest_NQR_line_MHz": 0.15}, "N1": {"Vzz_1e21_V_per_m2": -8.58, "asymmetry": 0.16, "isotope": "14N", "quadrupole_coupling_size_MHz": 4.24, "highest_NQR_line_MHz": 3.36}, "N2": {"Vzz_1e21_V_per_m2": -7.49, "asymmetry": 0.62, "isotope": "14N", "quadrupole_coupling_size_MHz": 3.7, "highest_NQR_line_MHz": 3.35}, "S": {"Vzz_1e21_V_per_m2": 18.9, "asymmetry": 0.51, "isotope": "33S", "quadrupole_coupling_size_MHz": 31.7, "highest_NQR_line_MHz": 16.5}, "Cl1": {"Vzz_1e21_V_per_m2": 37.3, "asymmetry": 0.2, "Vzz_axis": "towards a neighbouring C", "isotope": "35Cl", "quadrupole_coupling_size_MHz": 73.6, "highest_NQR_line_MHz": 37.1}, "Cl2": {"Vzz_1e21_V_per_m2": 37.2, "asymmetry": 0.22, "Vzz_axis": "towards a neighbouring C", "isotope": "35Cl", "quadrupole_coupling_size_MHz": 73.4, "highest_NQR_line_MHz": 37.0}, "Cl3": {"Vzz_1e21_V_per_m2": 37.5, "asymmetry": 0.17, "Vzz_axis": "towards a neighbouring C", "isotope": "35Cl", "quadrupole_coupling_size_MHz": 74.2, "highest_NQR_line_MHz": 37.3}, "Cl4": {"Vzz_1e21_V_per_m2": 36.3, "asymmetry": 0.11, "Vzz_axis": "towards a neighbouring C", "isotope": "35Cl", "quadrupole_coupling_size_MHz": 71.7, "highest_NQR_line_MHz": 35.9}}}, "structure": {"cell": {"a": 6.627, "b": 8.251, "c": 13.26, "alpha": 71.57, "beta": 84.74, "gamma": 69.64}, "sites": [["C", "2i", 0.1601, 0.3616, 0.166], ["C", "2i", 0.1749, 0.0921, 0.666], ["C", "2i", 0.1801, 0.2663, 0.2737], ["C", "2i", 0.1887, 0.012, 0.7758], ["C", "2i", 0.2142, 0.2697, 0.0905], ["C", "2i", 0.2367, 0.9844, 0.5962], ["C", "2i", 0.2551, 0.0766, 0.3068], ["C", "2i", 0.2641, 0.822, 0.8206], ["C", "2i", 0.2776, 0.9732, 0.4212], ["C", "2i", 0.2885, 0.0807, 0.1229], ["C", "2i", 0.3113, 0.7936, 0.6435], ["C", "2i", 0.3089, 0.9849, 0.2303], ["C", "2i", 0.3242, 0.7146, 0.7532], ["H", "2i", 0.1028, 0.5085, 0.1414], ["H", "2i", 0.1387, 0.3369, 0.3331], ["H", "2i", 0.1998, 0.3456, 0.0065], ["H", "2i", 0.3297, 0.0081, 0.0644], ["H", "2i", 0.366, 0.8379, 0.2568], ["N", "2i", 0.2208, 0.0687, 0.4898], ["N", "2i", 0.3537, 0.793, 0.4421], ["S", "2i", 0.3889, 0.6559, 0.5619], ["Cl", "2i", 0.083, 0.3231, 0.6128], ["Cl", "2i", 0.1121, 0.1438, 0.8588], ["Cl", "2i", 0.2841, 0.7241, 0.9551], ["Cl", "2i", 0.4156, 0.4814, 0.8029]], "relaxed_in": "r²SCAN+rVV10", "starting_structure": "a measured one from the Crystallography Open Database"}, "ground_state": {"method": "r²SCAN+rVV10", "program": "dft", "energy_above_hull_meV_per_atom": 308, "magnetic_order": "ferromagnetic", "kind_of_order_is_decided_in_this_method": false}, "notes_on_the_results": {"notes": ["By Löwdin's projections, Cl1's p orbital along the axis of Vzz holds 1.24 electrons, and the two across it 1.92 each on average; Cl2's p orbital along the axis of Vzz holds 1.24 electrons, and the two across it 1.92 each on average; Cl3's p orbital along the axis of Vzz holds 1.24 electrons, and the two across it 1.92 each on average. These counts move charge from anions to cations, so they compare only between sites with like neighbours, and to about 0.03 electron. In our tests such counts followed large changes of a gradient, but not always those of about 10%.", "Where the asymmetry is near 1, Vzz's sign and axis say little.", "The remaining notes are on the crystal's structure and ground state.", "The magnetic order is undecided, since a rougher run with opposed spins, which are slight within the atomic spheres, ended near or below parallel spins and wasn't followed up.", "Where a spin is spread over several atoms, as here, the gap in r²SCAN+rVV10 was typically about half of HSE06's in our tests."]}, "run_times": {"this_property": ["r²SCAN+rVV10 single point with electric field gradients (50 atoms, 90 k-points, spin-polarised): 85 s on 16 vCPUs (AMD EPYC).", "r²SCAN+rVV10 single point (50 atoms, 90 k-points, spin-polarised): 1.8 min on 16 vCPUs (AMD EPYC).", "Together these used 52 vCPU-minutes."]}}